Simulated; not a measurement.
{"formula": "La6RhIr2Pt", "space_group": "R3", "property": "orbital make-up of the electronic states", "method": {"name": "r²SCAN, with Löwdin's projections of the states", "program": "our DFT code", "known_error": "In our tests on 61 crystals, our DFT code and VASP agreed within 0.05 eV on a centre and 1 point on a share nine times in ten, but another choice of orbitals often changes a share by 10 to 60% of itself, and typically moves a centre by 0.1 eV, or by 0.3 for an early metal's d and 0.7 for a metal's p."}, "notes": ["Our DFT code projects the states on free atoms' orbitals, made orthogonal by Löwdin's method, and our own script averages over energy, so counts and shares are approximate.", "A shell's centre is the mean energy of the middle 80% of its filled states, over all its element's atoms, and its marks are the means around their 10% and 90% points. Its count includes its share of the bonds, so a formally empty shell has one too.", "Energies are from the Fermi level, and states are counted down to −12 eV, or −17 for La 5d. A shell may have gaps between its marks, so its centre is a mean and needn't be a level. Weight in a distant band can pull a mark far out, and the centre too.", "Densities of states are of both spins, and are converged to about 5%, except beside narrow peaks and in dips. Those at the Fermi level are averaged over about 0.1 eV, so beside a steep edge they take in its tail.", "The rest of the states lies in shells that aren't named, such as most elements' outer s, or in no orbital, as between the atoms. Most metals' empty p shells aren't projected on, so their neighbours' counts and shares take in part of that weight.", "The d shell of La is wide enough to take in part of the neighbours' states, so its weight in the filled states and at the Fermi level can be too high.", "The f shell of La is empty in the free atom, so its count is mixed in from other states, and its weight in the filled states and at the Fermi level depends much on the projection.", "These states are calculated without spin–orbit coupling, which would split Ir 5d and Pt 5d."], "structure": {"cell": {"a": 7.248, "c": 20.035}, "sites": [["La", "9b", -0.0017, 0.3293, 0], ["La", "9b", 0.0024, 0.658, 0.8353], ["Rh", "3a", 0, 0, 0.2515], ["Ir", "3a", 0, 0, 0.0837], ["Ir", "3a", 0, 0, 0.5844], ["Pt", "3a", 0, 0, 0.7526]], "relaxed_in": "r²SCAN", "starting_structure": "a calculated one from the Alexandria database"}, "values": {"filled_shells": {"La 5d": {"electrons_per_atom": 2.0, "centre_eV": -2.34, "lower_mark_eV": -4.0, "upper_mark_eV": -0.4}, "La 4f": {"electrons_per_atom": 0.2, "centre_eV": -2.31, "lower_mark_eV": -3.7, "upper_mark_eV": -0.4}, "Rh 4d": {"electrons_per_atom": 8.4, "centre_eV": -2.59, "lower_mark_eV": -3.4, "upper_mark_eV": -2.1}, "Ir 5d": {"electrons_per_atom": 8.0, "centre_eV": -2.7, "lower_mark_eV": -3.5, "upper_mark_eV": -2.1}, "Pt 5d": {"electrons_per_atom": 8.9, "centre_eV": -3.78, "lower_mark_eV": -4.1, "upper_mark_eV": -2.8}}, "states_at_the_fermi_level_per_eV_per_atom": 0.65, "mean_states_per_eV_per_atom_in_ranges_from_the_fermi_level": {"−1.5 to 0 eV": 0.47, "−0.3 to 0 eV": 0.44, "0 to 0.3 eV": 0.74, "0 to 1.5 eV": 1.2}, "shares_at_the_fermi_level_percent": {"La 5d": 60, "La 4f": 7, "Ir 5d": 5, "Rh 4d": 2, "Pt 5d": 1, "the rest": 25}, "states_at_the_fermi_level_per_eV_per_atom_of_its_element": {"La 5d": 0.65, "La 4f": 0.072, "Rh 4d": 0.16, "Ir 5d": 0.15, "Pt 5d": 0.093}}, "ground_state": {"method": "r²SCAN", "program": "our DFT code", "energy_above_hull_meV_per_atom": 35, "magnetic_order": "none"}, "notes_on_the_results": {"notes": ["Within 1.5 eV of the Fermi level the density of states, per eV and atom and averaged over about 0.1 eV, is highest (2.01) at +1.05 eV. It stays above half of that from +0.63 to +1.33 eV. Within 1.5 eV of the Fermi level it is lowest (0.11) at the lower end of that range."]}, "run_times": {"this_property": ["Our DFT code, r²SCAN single point with density of states (10 atoms, 6×6×6 k-mesh, 11×11×11 k-mesh for the density of states): 89 s on 16 vCPUs (AMD EPYC)."]}}